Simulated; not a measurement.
{"formula": "Li3P", "space_group": "P6_3/mmc", "property": "point defect", "of": {"defect": "Ge on P's site"}, "method": {"name": "r²SCAN supercell at one k-point, searched from several starting structures in PBEsol, corrected for its size, and set against HSE06's band edges", "program": "VASP 6.6.1, with our DFT code for the band edges and the permittivity, and pydefect 0.10.1 for the correction", "known_error": "Twenty-four acceptors' levels were 0.26 eV from measured ones on average, and mostly too deep, and localised holes were up to 0.8 eV too deep; formation energies were 0.5 eV off for Schottky and Frenkel pairs, nearly all in halides, and a like calculation of neutral oxygen vacancies was 0.8 eV off."}, "notes": ["Charges from +3 to −1 were calculated, in a supercell of 64 atoms whose images lie 10.5 Å apart. There, at one mean-value k-point, away from Γ, VASP relaxed 16 defect structures with PBEsol, and then, with r²SCAN, the best at each charge that the defect held. A relaxation stops, often at its first step in the second functional, once it is predicted to gain under 4 meV more in the first or 8 meV in the second, and that gain is counted. One that runs out of steps may have up to 50 meV left. The size correction (after Kumagai and Oba) uses a static permittivity of 10.9 to 11.0 by axis.", "Aligned by the mean electrostatic potential, HSE06's valence-band top lies 0.32 eV below r²SCAN's, and its conduction-band bottom 0.13 eV below r²SCAN's, whose gap is 1.11 eV with the supercell's settings. Unless it is said below, a deep level stays put while those edges move, so its depth changes by that edge's shift."], "caution": "Some of these results are doubtful; see the notes after them.", "structure": {"cell": {"a": 4.229, "c": 7.557}, "sites": [["Li", "2b", 0, 0, 0.25], ["Li", "4f", "1/3", "2/3", 0.5843], ["P", "2c", "1/3", "2/3", 0.25]], "relaxed_in": "r²SCAN", "starting_structure": "a measured one from the Crystallography Open Database"}, "values": {"host_band_gap_eV": 1.3, "stable_charges": [1, 0, -1], "transition_levels": [{"charges": "+1/0", "above_valence_band_eV": null, "below_conduction_band_eV": null}, {"charges": "0/-1", "above_valence_band_eV": 0.84, "below_conduction_band_eV": 0.46, "kind": "hole localised at the defect"}], "formation_energy_with_fermi_level_at_valence_band_top_eV": {"+1": 0.57, "0": 0.85, "-1": 1.69}, "formation_energy_with_fermi_level_in_mid_gap_eV": 0.85, "growth_for_these_energies": {"favours_the_defect": "most", "chemical_potentials_from_elements_at_0_K_eV": {"Ge": -0.72, "P": -2.4}, "in_equilibrium_with": ["solid Li₃Ge from our own calculations"]}, "unpaired_electrons": {"+1": 2, "0": 1, "-1": 0}}, "ground_state": {"method": "r²SCAN", "program": "our DFT code", "energy_above_hull_meV_per_atom": 0, "magnetic_order": "none"}, "notes_on_the_results": {"notes": ["The level (+1/0) isn't settled, since if the localised hole comes out too deep, it comes out too near the valence band. The crossing (+1/−1) doesn't depend on that, and lies 0.56 eV above the valence-band top. At the level (0/−1) the hole is localised on a single Ge (one with 11 Li neighbours). Its energy is taken from the orbital that it empties, in the distorted cell with that orbital filled, since r²SCAN would spread it out, and moves with the valence-band top from r²SCAN to HSE06. In our tests holes that spread this far over their neighbours came out 0.2 to 0.3 eV too deep in a cell of the usual size.", "At a charge of −1, it has 11 Li at 2.48 to 2.73 Å, where P had 11 Li at 2.44 to 2.74 Å. At a charge of +1, with two unpaired electrons and 45% of the atoms' spin on one Ge, it has 11 Li at 2.54 to 2.87 Å, where P had 11 Li at 2.44 to 2.74 Å. At a charge of 0 the defect has the localised hole. 44% of its orbital is on one Ge, with 7% on one Li nearby. The Ge's 11 bonds to Li, of 2.48 to 2.73 Å, lengthen by between 0.00 and 0.07 Å.", "The following capture's numbers are only for information, and aren't settled, since the carrier is loosely trapped, and in GaN such a one's emission came out 0.8 eV too low. At a charge of 0 the defect can capture an electron from the conduction-band bottom, which frees 0.46 eV. The atoms then move, by 1.0 amu^½ Å in mass-weighted distance, and give 0.27 eV to phonons, so the emission peaks at 0.19 eV. Of that relaxation, 0.13 eV is the correction for the cell's size, mostly for the ions' polarisation beyond it. The motion and its forces are only those within the cell. By the forces that set off that motion, the phonons' mean energy is 48 meV, and so the Huang–Rhys factor is 5.5. That makes the band 0.27 eV wide at half its height in the cold, and 0.31 eV at 300 K. The two states' parabolas cross 0.03 eV up, which is the classical barrier to capture without light. Any error in HSE06's gap passes into these energies.", "These numbers aren't settled, and are only for information. With the Fermi level at the valence-band top, the formation energy came out at 0.91 eV at a charge of +2. Counted from the valence-band top, the runs put the level (+1/0) at 0.28 eV.", "With the Fermi level at the valence-band top, the formation energy is 2.69 eV at a charge of +3. By these runs that charge is never stable, and in a larger cell the defect may not keep it.", "The charge 0 is stable by only 0.28 eV, which is within this method's error, so it may not be stable at all. Each charge's spin was chosen at a k-point that splits degenerate levels, and in PBEsol unless another came close there, so a higher one may be the true one. Only the nearest neighbours are listed, so longer bonds may be left out.", "The remaining notes are on the crystal's structure and ground state.", "Learned potentials relaxed some other structures of this formula and put them higher, and DFT didn't calculate them, so one may still be lower.", "At its size, the gap in r²SCAN is typically 20 to 40% too narrow, by our tests, and can be under half the real one."]}, "run_times": {"this_property": ["Our DFT code, r²SCAN single point (8 atoms, 108 k-points): 4 s on 4 vCPUs (Intel Xeon).", "Our DFT code, HSE06 single point with band energies (8 atoms, 196 k-points, bands at 2 k-points): 25 s on 16 vCPUs (Intel Xeon).", "Our DFT code, r²SCAN single point with band energies (8 atoms, 196 k-points, bands at 4 k-points): 6 s on 4 vCPUs (Intel Xeon).", "Our DFT code, r²SCAN DFPT Γ-point phonons, permittivity and Born charges with their ground state (8 atoms, 196 k-points, further k-points of its own for the field's response): 17 s on 16 vCPUs (Intel Xeon).", "pydefect, finite-size charge corrections, 24 runs: 2 to 3 s each on 4 vCPUs (AMD EPYC), summing to 54 s.", "Its runs, timed or not, include those on the perfect crystal, and any on an element, but not those behind its hull of competing phases."]}}